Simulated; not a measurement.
{"formula": "TmAu2", "space_group": "I4/mmm", "property": "relaxed structure and ground state", "method": {"name": "vdW-DF3-opt2", "program": "VASP 6.6.1", "in_general": "The crystal is relaxed with density functional theory in VASP, a plane-wave PAW code, using vdW-DF3-opt2, a nonlocal van der Waals functional, with spin. DFT starts from a learned potential's guess (PET-MAD or PET-OMat) where that lies near the starting structure, and from the starting structure too where the guess goes far. A few collinear magnetic orders are tried wherever a moment survives, and the relaxation keeps the starting symmetry unless such an order lowers it. All this is at 0 K, for perfectly ordered crystals, without zero-point energy, spin–orbit coupling or a Hubbard U. VASP gives the energies, forces and stresses, and our own optimiser moves the atoms and the cell, with the stress corrected for the finite cutoff.", "caveats": ["Holding 4f in the core can leave false steps in formation energy against La and Lu, which keep it in the valence. We haven't measured them in vdW-DF3-opt2. A frozen 4f shell overstates the lanthanides' contraction. In our r²SCAN tests against measured cells, insulators' volumes were typically 2% too large with Pr or Nd and 1 to 2% too small with Dy to Tm, against 0.5% too large with Y, La or Lu.", "Our PAW files hold the 4f electrons of Tm in the core, as those of a trivalent ion, so its 4f moments and levels are left out unless a method treats that shell by name."]}, "notes": ["Tm is calculated as trivalent, with its 4f electrons held in the core, so their moment and levels are left out.", "Holding 4f in the core can leave false steps in formation energy against La and Lu, which keep it in the valence. We haven't measured them in vdW-DF3-opt2. A frozen 4f shell overstates the lanthanides' contraction. In our r²SCAN tests against measured cells, insulators' volumes were typically 2% too large with Pr or Nd and 1 to 2% too small with Dy to Tm, against 0.5% too large with Y, La or Lu."], "structure": {"cell": {"a": 3.663, "c": 8.913}, "sites": [["Tm", "2a", 0, 0, 0], ["Au", "4e", 0, 0, 0.3354]], "relaxed_in": "vdW-DF3-opt2", "starting_structure": "a measured one from the Crystallography Open Database", "before_relaxation": {"space_group": "I4/mmm", "cell": {"a": 3.644, "c": 8.896}, "sites": [["Tm", "2a", 0, 0, 0], ["Au", "4e", 0, 0, 0.333]]}}, "values": {"volume_Å3_per_atom": 19.93, "density_g_per_cm3": 15.63, "formation_energy_eV_per_atom": -0.938, "band_gap_eV": 0.0, "magnetic_order_without_4f_moments": "none"}, "measured": ["Measured at an unlisted temperature: a = 3.644 Å and c = 8.896 Å (Atoji, The Journal of Chemical Physics, 1970; COD 1510472). The relaxed volume is 1.2% larger. In the measured cell, the relaxed fractional coordinates put every atom within 0.03 Å of its measured place."], "notes_on_the_results": {"notes": ["Relaxed TmAu₂: space group I4/mmm, 3 atoms in the primitive cell, 19.93 Å³ per atom, 15.63 g/cm³", "Neighbours: Tm has 10 Au (8 at 2.98 and 2 at 2.99 Å) and 4 Tm at 3.66 Å. Au has 5 Au (1 at 2.93 and 4 at 3.00 Å) and 5 Tm (4 at 2.98 and 1 at 2.99 Å).", "Formation energy: −0.938 eV per atom, from hcp Tm (space group P6_3/mmc) and fcc Au (space group Fm-3m).", "Magnetism: no moments. No lower state came from starting with parallel spins. Tm's 4f moment is left out, since its 4f electrons are held in the core.", "Band gap (vdW-DF3-opt2): none, so it is a metal. The density of states at the Fermi level, averaged over about 0.1 eV, is 0.33 per eV per atom."]}, "run_times": {"this_calculation": ["VASP, vdW-DF3-opt2 single point, 3 runs (3 atoms, light settings): from 16 s (75 k-points, spin-polarised) to 36 s (400 k-points, spin-polarised) on 16 vCPUs (AMD EPYC), summing to 74 s.", "The learned potential PET-OMat, finite-difference Hessian to precondition DFT's relaxation, 2 runs (3 atoms): 7 to 9 s each on 4 vCPUs (AMD EPYC).", "VASP, vdW-DF3-opt2 relaxation, 2 runs (3 atoms, 3 steps): 63 s (400 k-points) and 2.4 min (1,944 k-points) on 16 vCPUs (Intel Xeon).", "VASP, vdW-DF3-opt2 single point with band energies (3 atoms, 864 k-points, bands at 172 k-points): 54 s on 16 vCPUs (Intel Xeon).", "Together these used 90 vCPU-minutes."]}}